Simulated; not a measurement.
{"formula": "GdZnSn2", "space_group": "P4/nmm", "property": "phonon spectrum", "method": {"name": "harmonic phonons by finite displacements in r²SCAN", "program": "The DFT code for the forces and phonopy 4.13 for the interpolation, with our own scripts for the force constants and sums", "known_error": "In our tests on crystals that r²SCAN makes magnetic metals, the highest optical frequency at Γ, without any longitudinal shift, was typically 4% from the measured one and at worst 19% (12 crystals), but it gave a stable ferromagnet (hcp Co) a large imaginary mode in two programs."}, "notes": ["The force constants are from frozen waves at 10 distinct wavevectors, on a superlattice that is at least 12 Å across. The softest waves were calculated again with more k-points.", "Its magnetic state has less symmetry than its space group, as has any distortion that comes with it, which can split modes, and where it makes two kinds of one named point, the softer is listed.", "The electrons are smeared by 0.15 eV, which weakens any anomaly that comes from the Fermi surface.", "The sums over the modes are given whether or not the crystal survives to each temperature, and leave out anharmonicity, thermal expansion, the electrons' part and the spins' part.", "The k-points can move a metal's low modes far: in our tests a denser mesh raised one by half in one metal, and made a large imaginary one real in another.", "An instability that the Fermi surface causes between the calculated wavevectors could be missed, as could a weak one to a uniform strain.", "The Debye temperature is that of a Debye spectrum with the same mean frequency, and can lie far from the usual one, which rests on the sound waves.", "The dispersion's lines are in the reciprocal axes of the conventional cell, and run from Γ up to the wave that doubles the primitive cell. A point with * is interpolated, which is least sure for the lowest branches, and can make a real mode imaginary. The moments make some equivalent directions unlike. Each line is only one of those, and its indices don't say which.", "The values leave out spin–orbit coupling.", "The remaining notes are on the crystal's structure and ground state.", "r²SCAN puts grey tin, the reference for Sn, about 0.1 eV per atom too far below white tin, the metal (against the real difference in Mehl et al., arXiv:2010.07168). So a metal's formation energy can be about 0.1 eV too high for each Sn atom, as our fit to measured intermetallics also finds, with a wide scatter. That changes its energy above the hull only where elemental Sn is a competing phase.", "r²SCAN can choose the wrong magnetic order in a metal."], "values": {"has_imaginary_modes": false, "highest_frequency_cm-1": 180, "optical_frequencies_at_gamma_cm-1": [50, 51, 58, 58, 59, 77, 98, 102, 102, 104, 109, 109, 116, 119, 120, 138, 154, 155, 168, 168, 169], "frequencies_at_zone_boundary_cm-1": {"M": [21, 22, 55, 55, 68, 68, 81, 81, 87, 87, 89, 91, 112, 112, 113, 113, 127, 127, 148, 149, 157, 157, 179, 179], "A": [23, 24, 55, 55, 64, 64, 73, 74, 86, 88, 96, 97, 110, 110, 112, 112, 126, 126, 150, 151, 159, 159, 180, 180], "X": [26, 26, 75, 75, 78, 78, 96, 96, 97, 97, 109, 109, 117, 117, 118, 118, 118, 118, 145, 145, 153, 153, 165, 165], "Z": [31, 31, 36, 36, 41, 51, 57, 58, 76, 86, 101, 102, 102, 109, 109, 119, 119, 126, 137, 153, 154, 167, 168, 169], "R": [36, 36, 73, 73, 79, 79, 96, 96, 101, 101, 109, 109, 116, 116, 116, 116, 120, 120, 145, 145, 153, 153, 166, 166]}, "dispersion_cm-1": {"(ζ, 0, 0)": {"ζ = 0": [0, 0, 0, 50, 51, 58, 58, 59, 77, 98, 102, 102, 104, 109, 109, 116, 119, 120, 138, 154, 155, 168, 168, 169], "ζ = 1/8*": [19, 27, 38, 51, 56, 62, 63, 64, 78, 89, 102, 103, 105, 111, 115, 119, 120, 121, 134, 153, 158, 165, 167, 169], "ζ = 1/4*": [25, 50, 52, 57, 69, 73, 78, 80, 83, 84, 100, 106, 108, 115, 115, 119, 124, 125, 130, 151, 160, 162, 164, 167], "ζ = 3/8*": [18, 43, 64, 68, 79, 80, 90, 91, 94, 98, 101, 108, 112, 117, 118, 118, 118, 124, 138, 150, 153, 159, 165, 165], "ζ = 1/2": [26, 26, 75, 75, 78, 78, 96, 96, 97, 97, 109, 109, 117, 117, 118, 118, 118, 118, 145, 145, 153, 153, 165, 165]}, "(ζ, ζ, 0)": {"ζ = 0": [0, 0, 0, 50, 51, 58, 58, 59, 77, 98, 102, 102, 104, 109, 109, 116, 119, 120, 138, 154, 155, 168, 168, 169], "ζ = 1/8*": [24, 28, 51, 53, 60, 62, 68, 68, 80, 89, 103, 104, 104, 110, 115, 119, 121, 125, 131, 151, 161, 163, 167, 168], "ζ = 1/4": [15, 42, 48, 63, 67, 73, 85, 87, 91, 96, 100, 105, 109, 112, 117, 118, 121, 124, 127, 152, 155, 164, 167, 171], "ζ = 3/8*": [15, 21, 55, 68, 75, 77, 80, 82, 87, 91, 93, 95, 111, 112, 114, 115, 124, 127, 140, 151, 157, 159, 174, 177], "ζ = 1/2": [21, 22, 55, 55, 68, 68, 81, 81, 87, 87, 89, 91, 112, 112, 113, 113, 127, 127, 148, 149, 157, 157, 179, 179]}, "(0, 0, ζ)": {"ζ = 0": [0, 0, 0, 50, 51, 58, 58, 59, 77, 98, 102, 102, 104, 109, 109, 116, 119, 120, 138, 154, 155, 168, 168, 169], "ζ = 1/8*": [9, 9, 13, 49, 49, 58, 58, 58, 76, 96, 102, 102, 103, 109, 109, 118, 119, 119, 138, 154, 155, 168, 168, 169], "ζ = 1/4*": [17, 18, 26, 45, 46, 56, 57, 58, 76, 92, 102, 102, 102, 109, 109, 119, 119, 122, 138, 154, 155, 167, 168, 169], "ζ = 3/8*": [25, 26, 36, 40, 41, 54, 57, 58, 76, 88, 101, 102, 102, 109, 109, 119, 119, 125, 137, 153, 155, 167, 168, 169], "ζ = 1/2": [31, 31, 36, 36, 41, 51, 57, 58, 76, 86, 101, 102, 102, 109, 109, 119, 119, 126, 137, 153, 154, 167, 168, 169]}}, "density_of_states": {"bin_width_cm-1": 10, "percent_of_modes": [0, 2, 3, 2, 2, 3, 6, 9, 8, 8, 9, 16, 8, 3, 3, 8, 9, 3, 0]}, "mean_frequency_cm-1": 105, "mean_frequency_by_element_cm-1": {"Gd": 100, "Zn": 117, "Sn": 101}, "debye_temperature_of_the_mean_frequency_K": 201, "widest_gap_cm-1": 0, "zero_point_energy_meV_per_atom": 19.5, "vibrational_free_energy_meV_per_atom": {"50 K": 18, "100 K": 11, "200 K": -19, "298 K": -60, "600 K": -230, "1000 K": -516}, "vibrational_entropy_J_per_K_mol_atoms": {"50 K": 8.1, "100 K": 19.8, "200 K": 35.3, "298 K": 44.9, "600 K": 62.1, "1000 K": 74.8}, "isochoric_heat_capacity_J_per_K_mol_atoms": {"50 K": 12.7, "100 K": 20.4, "200 K": 23.7, "298 K": 24.3, "600 K": 24.8, "1000 K": 24.9}, "isochoric_specific_heat_at_298_K_J_per_g_K": 0.212, "mean_on_site_force_constant_N_per_m": {"Gd": 101, "Zn": 59, "Sn": 84}, "rms_displacement_along_one_axis_at_298_K_Å": {"Gd": 0.092, "Zn": 0.174, "Sn": 0.144}, "rms_displacement_along_one_axis_at_0_K_Å": {"Gd": 0.035, "Zn": 0.055, "Sn": 0.044}, "rms_displacement_by_axis_at_298_K_Å": {"Gd": {"c": 0.096, "perpendicular to c": 0.09}, "Zn": {"c": 0.143, "perpendicular to c": 0.188}, "Sn": {"c": 0.212, "perpendicular to c": 0.092}}}, "structure": {"origin_choice": 2, "cell": {"a": 4.356, "c": 9.943}, "sites": [["Gd", "2c", 0.25, 0.25, 0.2481], ["Zn", "2a", 0.75, 0.25, 0], ["Sn", "2b", 0.75, 0.25, 0.5], ["Sn", "2c", 0.25, 0.25, 0.825]], "relaxed_in": "r²SCAN", "starting_structure": "a calculated one from the Open Quantum Materials Database"}, "ground_state": {"method": "r²SCAN", "program": "dft", "energy_above_hull_meV_per_atom": 23, "magnetic_order": "antiferromagnetic"}, "notes_on_the_results": {"notes": ["The zone's boundary is listed only where a wave doubles the cell. The softest mode there has 64% of its kinetic energy on Sn and 32% on Zn.", "The spectrum has no gap wider than 6 cm⁻¹.", "The forces are those of its calculated antiferromagnetic order at 0 K."]}, "run_times": {"this_property": ["r²SCAN single point, 62 runs (spin-polarised): from 40 s (16 atoms, 256 k-points) to 15 min (32 atoms, 128 k-points) on 16 vCPUs, summing to 5.7 h.", "phonopy, phonon spectrum and thermal properties from given force constants (8 atoms): 2 s on 4 vCPUs (Intel Xeon).", "phonopy, phonon density of states from given force constants (8 atoms): 2 s on 4 vCPUs (Intel Xeon).", "phonopy, phonon dispersion from given force constants (8 atoms): 2 s on 4 vCPUs (Intel Xeon).", "Together these used 91 vCPU-hours."]}}